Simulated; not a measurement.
{"formula": "RbGaCl3", "space_group": "P2_1/c", "property": "Bader charges", "method": {"name": "r²SCAN+rVV10, with Bader's analysis of the density", "program": "our DFT code", "known_error": "In our tests on over 100 crystals, our DFT code's and VASP's mean charges of an element differed by 0.01 e in the median, and by about 0.3 e at most, in perchlorates, where our DFT code's match a calculation with all the electrons."}, "notes": ["A Bader charge is not an oxidation state: in a salt it's usually smaller, and in an alloy it also counts how the atoms share the space.", "Our own script averages the atoms' charges, and gives any maximum of the density on a bond between two like atoms of a non-metal or metalloid to those atoms.", "The remaining notes are on the crystal's structure and ground state.", "The gap of a halide in r²SCAN+rVV10 is typically 25 to 35% too narrow, by our tests."], "caution": "The crystal's structure or ground state is in some doubt; see the notes after the results.", "values": {"mean_charges_e": {"Rb": 0.88, "Ga": 1.12, "Cl": -0.67}, "mean_basin_volumes_Å3": {"Rb": 28.2, "Ga": 14.9, "Cl": 35.8}}, "structure": {"cell": {"a": 7.102, "b": 8.535, "c": 12.013, "beta": 122.09}, "sites": [["Rb", "4e", 0.1917, 0.1328, 0.2458], ["Ga", "4e", 0.1344, 0.5976, 0.0633], ["Cl", "4e", 0.0361, 0.185, 0.9256], ["Cl", "4e", 0.319, 0.6831, 0.9719], ["Cl", "4e", 0.3763, 0.5226, 0.2689]], "relaxed_in": "r²SCAN+rVV10", "starting_structure": "a calculated one from the Open Quantum Materials Database"}, "ground_state": {"method": "r²SCAN+rVV10", "program": "our DFT code", "energy_above_hull_meV_per_atom": 12, "magnetic_order": "none"}, "notes_on_the_results": {"notes": ["The basins leave out 2% of the cell, where the density is under 0.001 electrons per bohr³.", "The remaining notes are on the crystal's structure and ground state.", "The crystal lies 12 meV per atom above another structure of this formula, one built by analogy with a form of RbBeCl₃, in space group P-1."]}, "run_times": {"this_property": ["Our DFT code, r²SCAN+rVV10 single point with Bader charges (20 atoms, 72 k-points): 30 s on 16 vCPUs (Intel Xeon)."]}}